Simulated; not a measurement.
{"fragment": "Ir(acac)", "formula": "IrC5H7O2", "abbreviations": {"acac": "acetylacetonate, C5H7O2"}, "face": "Ir(111)", "about": "Part of a network of reactions for the thermal atomic layer deposition of Ir on itself. The slab was cut from the crystal at rev-vdW-DF2's lattice (a = 3.859 Å), and is 11.1 Å thick, with its lowest 67% of atoms held. In rev-vdW-DF2's tests of this slab with Cl, CO and an adatom, a finer k-mesh than the energies' moved an energy of adsorption by up to 0.02 eV (1.0%), a wider cell (where the site was the same) by 0.05 eV (2.3%), and more held layers by 0.06 eV (2.9%), where the percentages are of those energies' mean size.", "method": "Plane-wave PAW DFT. rev-vdW-DF2 made the structures and vibrations, from starts that learned potentials proposed, and r²SCAN+rVV10, optB88-vdW and RPBE are single points on those structures. optB88-vdW is close kin to rev-vdW-DF2, so their agreement shows little, and RPBE has no dispersion, so it binds large fragments too weakly. A star marks what is adsorbed. Each fragment is alone in its cell on a clean face, where a film that grows is crowded and rough. Energies are electronic, with no zero-point energy unless they say so. The slab is Ir96, with its lowest 64 atoms held, in a cell of 1.03 nm² by 30 Å, with a dipole correction. Its k-mesh is 2×2 shifted for structures and 3×3 shifted for energies, which are extrapolated from a Gaussian smearing of 0.2 eV. Each energy had a search for lower electronic states. rev-vdW-DF2's also tested for a magnet, and the other methods have spin only where it found one. Free molecules and solids were relaxed in rev-vdW-DF2 too, in cells and meshes of their own, and each method has one cutoff for them and the slab. Atoms count as bonded within 1.22 times the sum of their covalent radii plus 0.1 Å, and hollows of different stacking aren't told apart. Wavenumbers are with the slab held still, so by the reduced mass the stretch of a bond to one of its atoms is too low, by up to about half where that atom is much the lighter.", "search": "The learned potential PET-MAD relaxed 64 starts, which were made by docking it at random sites. It then tried 32 changes to the lowest. Another learned potential relaxed 96 more starts. DFT relaxed 5 of the proposed structures.", "known_errors": ["Against 9 binding energies of H, O and small molecules on Ru, Rh and Ir, derived from measurements, the mean absolute error was 0.33 eV (29% of the mean size) in rev-vdW-DF2, 0.49 (43%) in r²SCAN+rVV10, 0.33 (29%) in optB88-vdW and 0.29 (25%) in RPBE. In rev-vdW-DF2, all of them were too strong. RPBE's error is mostly that of NH₃ and two alkanes, which it binds too weakly or not at all. In rev-vdW-DF2, 7 differences between them of over 0.2 eV (0.61 on average) were 25% off, and 100% had the right sign. So rev-vdW-DF2 missed our pass mark (0.2 eV and 25%, with differences under 50% off and 85% right in sign). Trends between faces are barely tested. No measured case had a halogen, a precursor or a large ligand, or was on Mo or a compound.", "In all 26 whole reactions that were checked against tabulated enthalpies (of metal halides, carbonyls and RuO₄), all four methods put the way from the gaseous precursor to the film too far uphill, by a mean 1.6 to 1.9 eV a molecule (47% to 57% of the mean size). Their spread doesn't show this error, and how it's shared among the steps is unknown.", "A random 75 early fragments were searched again, about three times as hard and from another seed. In rev-vdW-DF2 that found a state over 0.1 eV lower (3% of a mean formation energy) in 6 of them, by at most 0.8 eV. The larger ones among them had had about 50 to 65 starts on PET-MAD, where later ones have 112."], "formation_energy_eV": {"reaction": "Ir(solid) + 5 CH4(g) + 2 H2O(g) → Ir(acac)* + 8.5 H2(g)", "rev-vdW-DF2": 5.5, "r²SCAN+rVV10": 5.9, "optB88-vdW": 5.3, "RPBE": 7.63, "range": "2.33 eV, 38% of their mean size (0.60 eV without RPBE)", "signs": "agree"}, "in_rev-vdW-DF2": {"bonded": "Ir to 3 Ir; C to 1 Ir; O to 1 Ir", "bonds_to_the_slab_Å": {"Ir1–Ir(s)": [2.42, 2.55, 2.6], "C8–Ir(s)": [2.15], "O15–Ir(s)": [2.12]}, "own_bonds_Å": {"Ir1–C6": 2.1, "C2–C6": 1.51, "Ir1–O7": 1.98, "C6–O7": 1.36, "C6–C8": 1.54, "C8–C10": 1.5, "C10–C11": 1.5, "C10–O15": 1.25}, "bader_charge_e": -0.18, "bader_charges_e": {"Ir1": 0.3, "C2": 0.02, "C6": 0.51, "O7": -0.96, "C8": -0.12, "C10": 0.87, "C11": 0.01, "O15": -1.06}, "work_function_eV": {"clean": 5.75, "with_it": 4.62}, "d_band_centre_of_the_bonded_atoms_when_clean_eV": -2.13, "largest_move_of_a_slab_atom_Å": 0.14, "wavenumbers_cm-1": "63 70 91 107 111 139 154 173 199 206 221 244 285 363 422 446 528 559 624 641 778 856 925 941 976 998 1029 1112 1154 1194 1278 1334 1344 1394 1405 1411 1426 1552 2894 2907 2938 2961 3020 3023 3066", "poses_and_their_eV_above_it_on_the_structures_mesh": [["Ir to 3 Ir", -0.04], ["Ir to 3 Ir; C to 1 Ir; O to 1 Ir", 0.0], ["Ir to 3 Ir; C to 1 Ir", 0.08], ["Ir to 3 Ir; O to 1 Ir", 0.11]], "structure_Å": "Ir1 0.00 0.00 1.95; C2 2.02 -1.85 3.41; H3 2.06 -2.49 4.31; H4 2.43 -0.86 3.66; H5 2.66 -2.31 2.63; C6 0.60 -1.75 2.94; O7 -0.23 -0.96 3.67; C8 0.01 -3.01 2.28; H9 0.63 -3.86 2.63; C10 -1.37 -3.25 2.83; C11 -1.50 -3.65 4.27; H12 -0.76 -3.14 4.90; H13 -2.52 -3.46 4.63; H14 -1.30 -4.74 4.32; O15 -2.42 -3.19 2.17; Ir(s) -1.29 -0.70 0.02; Ir(s) 0.17 1.73 0.08; Ir(s) 1.59 -0.69 0.01; Ir(s) 0.18 -3.08 0.14; Ir(s) -2.57 -3.06 0.06"}, "run_times": ["a search for a fragment's poses with the learned potential PET-MAD (111 atoms): 475 s on 16 vCPUs (AMD EPYC).", "relaxations with a learned potential, and not DFT (111 atoms): 19 s on one shared H100.", "rev-vdW-DF2 relaxation of a slab, 6 runs (96 to 111 atoms): 58 to 650 s each on 16 vCPUs (AMD EPYC, Intel Xeon).", "rev-vdW-DF2 single point on a slab, with a search for lower electronic states, 4 runs (96 to 111 atoms): 37 to 477 s each on 16 vCPUs (AMD EPYC).", "r²SCAN+rVV10 single point on a slab, with a search for lower electronic states, 2 runs (96 to 111 atoms): 276 to 330 s each on 16 vCPUs (AMD EPYC).", "optB88-vdW single point on a slab, with a search for lower electronic states, 2 runs (96 to 111 atoms): 70 to 91 s each on 16 vCPUs (AMD EPYC).", "RPBE single point on a slab, with a search for lower electronic states, 2 runs (96 to 111 atoms): 52 to 53 s each on 16 vCPUs (AMD EPYC).", "rev-vdW-DF2 force constants of an adsorbate by finite differences in the DFT code, 3 runs (111 atoms): 690 to 812 s each on 16 vCPUs (AMD EPYC)."]}